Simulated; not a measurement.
{"formula": "CsKMgCl4", "space_group": "P2_1/m", "property": "band gap", "method": {"name": "HSE06, without phonons or spin–orbit coupling, but for the values that name the coupling", "program": "dft"}, "notes": ["Coordinates of k are in the reciprocal axes of the conventional cell."], "caution": "The crystal's structure or ground state is in some doubt; see the notes after the results.", "values": {"band_gap_eV": 6.39, "gap_type": "indirect, but nearly direct", "valence_top_at": "zone-boundary point k = (0.5, 0, −0.5)", "conduction_bottom_at": "Γ", "least_direct_gap_eV": 6.42, "least_direct_gap_at": "Γ", "band_gap_with_spin_orbit_eV": 6.38}, "structure": {"cell": {"a": 6.472, "b": 7.179, "c": 9.982, "beta": 113.12}, "sites": [["Cs", "2e", 0.142, 0.25, 0.4035], ["K", "2e", 0.3142, 0.25, 0.9777], ["Mg", "2e", 0.6751, 0.25, 0.786], ["Cl", "2e", 0.9108, 0.25, 0.6641], ["Cl", "2e", 0.8689, 0.25, 0.0382], ["Cl", "4f", 0.5545, 0.4906, 0.2656]], "relaxed_in": "r²SCAN+rVV10", "starting_structure": "a calculated one from the Alexandria database"}, "ground_state": {"method": "r²SCAN+rVV10", "program": "dft", "energy_above_hull_meV_per_atom": 55, "band_gap_eV": 5.68, "magnetic_order": "none"}, "notes_on_the_results": {"notes": ["The gap with spin–orbit coupling is HSE06's, less the 0.01 eV that the coupling takes from the gap in r²SCAN on this structure.", "The remaining notes are on the crystal's structure and ground state.", "The crystal's relaxation moved far from the starting structure."], "on_the_method": {"known_error": "In our tests on 19 halides to which it gave over 6 eV, HSE06 was 2 eV narrower than the measured gap on average."}}, "run_times": {"this_property": ["HSE06 single point with band energies (14 atoms, 12 k-points, bands at 6 k-points): 20 s on 16 vCPUs (Intel Xeon).", "r²SCAN single point, 2 runs (14 atoms): 10 s (24 k-points) and 20 s (90 k-points) on 4 vCPUs (Intel Xeon).", "r²SCAN single point with band energies (14 atoms, 24 k-points, bands at 71 k-points): 12 s on 16 vCPUs (Intel Xeon).", "r²SCAN single point with band energies (14 atoms, 24 k-points, bands at 10 k-points): 12 s on 4 vCPUs (Intel Xeon).", "r²SCAN+SOC single point with band energies (14 atoms, 24 k-points, with a search for the band edges over many further k-points): 13 s on 16 vCPUs (Intel Xeon).", "Together these used 15 vCPU-minutes.", "Of these, the runs added for a study of the band edges with spin–orbit coupling (methods run: r²SCAN, r²SCAN+SOC) used 9.5 vCPU-minutes.", "A calculation may also rest on runs that weren't added for it."]}}